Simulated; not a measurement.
{"formula": "ScAu", "space_group": "Pm-3m", "property": "dilute substitutional solute", "of": {"solute": "Fe"}, "method": {"name": "r²SCAN supercell, relaxed in a fixed cell and corrected for its strain", "program": "dft", "known_error": "In pure non-magnetic metals, plain r²SCAN missed 22 measured heats of solution by 0.13 eV on average and up to 0.5, 32 changes of volume by 0.6 Å³ and up to 3.8, with transition metals' the worst, and 18 bindings with a vacancy by 0.07 eV and up to 0.2, and all three heats at saturation were 0.3 to 0.7 eV too high; no compound was checked."}, "notes": ["One atom of Fe took the place of one of Au or Sc in a supercell of 54 atoms that repeats every 10.2 Å, and the atoms were relaxed in the fixed cell. Each of two unlike sites was calculated.", "The values leave out spin–orbit coupling."], "values": {"replaces": "Au", "heat_of_solution_from_its_element_eV": 0.54, "chemical_potential_of_the_replaced_atom_for_that_heat_from_its_element_eV": -1.28, "heat_of_solution_at_saturation_eV": 0.57, "change_of_volume_Å3_per_solute_atom": -5.0, "solute_moment_μB": 2.3}, "structure": {"cell": {"a": 3.384}, "sites": [["Sc", "1a", 0, 0, 0], ["Au", "1b", 0.5, 0.5, 0.5]], "relaxed_in": "r²SCAN", "starting_structure": "a measured one from the Crystallography Open Database"}, "ground_state": {"method": "r²SCAN", "program": "dft", "energy_above_hull_meV_per_atom": 0, "magnetic_order": "none"}, "notes_on_the_results": {"notes": ["Its heat of solution on Au is 0.54 eV, counted from ferromagnetic bcc Fe (space group Im-3m). That is for the growth of the host that favours the solute most, with a chemical potential, counted from the element at 0 K, of −1.28 eV for Au, in equilibrium with solid Sc₂Au from the Materials Project. The heat would be 1.16 eV on Sc, in the growth that favours each. So those differences needn't be site preferences. The Fe prefers the site of Au to that of Sc by 0.99 eV where the host is grown poorest in Au, and the site of Au to that of Sc by 0.25 eV where it is poorest in Sc. At saturation the heat on Au is 0.57 eV, with chemical potentials, counted from the elements at 0 K, of −0.03 eV for Fe and −1.28 eV for Au, in equilibrium with solid Sc₂Au from the Materials Project and solid ScFe₂ from the Materials Project. The higher the heat at saturation, the less dissolves. r²SCAN puts the magnetic metal Fe too low in energy beside many of its compounds, so a heat that is counted from it may be some tenths of an eV too high, above all where the solute loses its moment.", "With the Fe on Au, relaxing moves the nearest atoms: 8 Sc by 0.04 Å inwards; 6 Au by 0.14 Å inwards. The Fe stays on the site, and as nearest neighbours has 8 Sc at 2.89 Å and 6 Au at 3.24 Å. By the cell's stress and the host's bulk modulus, each atom of Fe would shrink the crystal by 5.0 Å³, or 26% of a mean atom's volume. The Fe has a moment of 2.31 μB. A real solute's may fluctuate or be screened, which this calculation can't show, and its size and heat depend on it. The cell has a net moment of 0.73 μB, along the solute's.", "On Sc the Fe would change the volume by −7.5 Å³, has a moment of 2.99 μB, and has 8 Au at 3.11 Å and 6 Sc at 3.18 Å.", "No site between the atoms was calculated. Each cell was relaxed again after the Fe had been pushed 0.3 Å off its place, so that no symmetry could hold it. That gained no more than 0.02 eV. A lower form may still have been missed. Zero-point motion and the entropy of vibrations are left out."]}, "run_times": {"this_property": ["Choice of a supercell: 4 s on 16 vCPUs (AMD EPYC).", "r²SCAN single point (2 atoms, 3,456 k-points): 4 s on 4 vCPUs (AMD EPYC).", "r²SCAN single point, 2 runs (2 atoms, 3,456 k-points): 5 s each on 4 vCPUs (AMD EPYC).", "r²SCAN single point, 4 runs (54 atoms, spin-polarised): from 26 s (3×3×3 k-mesh) to 2.0 min (128 k-points) on 16 vCPUs (AMD EPYC), summing to 4.7 min.", "r²SCAN relaxation in a fixed cell, 8 runs (54 atoms, 3×3×3 k-mesh): from 17 s (4 steps) to 5.3 min (spin-polarised, 5 steps) on 16 vCPUs (AMD EPYC), summing to 13 min.", "Together these used 4.8 vCPU-hours.", "Its runs, timed or not, include those on the perfect crystal, but not any shared ones behind its elements' energies and its competing phases."]}}